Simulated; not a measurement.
{"formula": "V3Ge", "space_group": "Pm-3n", "property": "relaxed structure and ground state", "method": {"name": "r²SCAN+D4", "program": "dft", "in_general": "The crystal is relaxed with density functional theory in a plane-wave PAW code, using r²SCAN+D4, with spin. That is r²SCAN, a meta-GGA functional, with the D4 correction for dispersion forces. DFT starts from a learned potential's guess (PET-MAD or PET-OMat) where that lies near the starting structure, and from the starting structure too where the guess goes far. A few collinear magnetic orders are tried wherever a moment survives, and the relaxation keeps the starting symmetry unless such an order lowers it. All this is at 0 K, for perfectly ordered crystals, without zero-point energy, spin–orbit coupling or a Hubbard U. D4 adds an attraction between pairs of atoms, whose strength goes by their elements, their numbers of neighbours and their estimated charges, and a term for triples. For many elements the pairs' strength can change abruptly with the number of neighbours, which put steps of up to 40 meV per atom in the energies of their measured crystals as we scaled the cells. Such steps turned up with Be, Na, Mg, K, Ca, Cr, Mn, Fe, Co, Ni, Rb, Sr, Tc, Ru, Pd, In, Sn, Cs, Ba, Eu, Re, Os, Tl and Pb, though seldom with some of them. Smaller ones, of up to about 7 meV per atom, also turned up with some of the other elements, most often Mo and W.", "caveats": ["In our tests, without D4, r²SCAN made most magnetic metals' net moments too large, a few by over half. A weak moment can be several times too large, and even a large one may not be real."]}, "notes": ["In our tests, without D4, r²SCAN made most magnetic metals' net moments too large, a few by over half. A weak moment can be several times too large, and even a large one may not be real."], "caution": "Some of these results are doubtful; see the notes after them.", "values": {"volume_Å3_per_atom": 13.18, "density_g_per_cm3": 7.1, "formation_energy_eV_per_atom": -0.401, "band_gap_eV": 0.0, "magnetic_order": "ferromagnetic", "net_spin_moment_μB_per_formula_unit": 0.5, "largest_atomic_spin_moment_μB": 0.12}, "structure": {"cell": {"a": 4.725}, "sites": [["V", "6c", 0.25, 0, 0.5], ["Ge", "2a", 0, 0, 0]], "relaxed_in": "r²SCAN+D4", "starting_structure": "a measured one from the Crystallography Open Database", "before_relaxation": {"space_group": "Pm-3n", "cell": {"a": 4.775}, "sites": [["V", "6c", 0.25, 0, 0.5], ["Ge", "2a", 0, 0, 0]]}}, "measured": ["Measured at an unlisted temperature: a = 4.775 Å (Soviet Physics - Solid State (New York) 20, 2090, 1978; COD 1538974). The relaxed volume is 3.1% smaller."], "notes_on_the_results": {"notes": ["Relaxed V₃Ge: space group Pm-3n, 8 atoms in the primitive cell, 13.18 Å³ per atom, 7.10 g/cm³", "Neighbours: V has 10 V (2 at 2.36 and 8 at 2.89 Å) and 4 Ge at 2.64 Å. Ge has 12 V at 2.64 Å [icosahedron].", "Formation energy: −0.401 eV per atom, from bcc V (space group Im-3m) and Ge (space group Fd-3m).", "Magnetism: undecided, since the lowest states are too close to rank with confidence. One has opposed spins and no net moment, and the results here are for another, which is ferromagnetic, with a net moment of 0.50 μB per formula unit (μ₀M = 0.110 T). The moments within atomic spheres, whose radii are about 0.4 of each atom's shortest bond and so grow with it, are V 0.12 μB. DFT often gives a metal weak moments that the real one lacks, so these may not be real.", "This is the lowest state found from ten collinear starts. On the structure relaxed from parallel spins, rougher runs with fewer k-points give the states these energies in meV per V, by the share of V–V pairs that are opposed: parallel, 0; all at 2.36 Å, +1.4; no moments, +1.8. With the full k-points, and relaxed only where that promised a gain, the best other state lies 1.3 meV per V higher.", "Band gap (r²SCAN+D4): none, so it is a metal. The density of states at the Fermi level, averaged over about 0.1 eV, is 1.30 per eV per atom. Its spin polarisation is 33%, in favour of the minority spin."]}, "run_times": {"this_calculation": ["r²SCAN+D4 single point, 11 runs (8 atoms): from 4 s (500 k-points, light settings) to 5.6 min (500 k-points, spin-polarised, light settings) on 4 vCPUs (Intel Xeon), summing to 15 min.", "r²SCAN+D4 single point, 4 runs (16 atoms, spin-polarised): from 33 s (432 k-points) to 53 s (250 k-points, light settings) on 16 vCPUs (AMD EPYC), summing to 2.7 min.", "r²SCAN+D4 relaxation (8 atoms, 500 k-points, spin-polarised, 4 steps): 12 s on 16 vCPUs (AMD EPYC).", "r²SCAN+D4 single point with band energies, 2 runs (8 atoms, 864 k-points, bands at 85 k-points, spin-polarised): 10 to 12 s each on 16 vCPUs (AMD EPYC).", "Together these used 1.9 vCPU-hours."]}}